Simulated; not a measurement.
{"formula": "CdZnSe2", "space_group": "P3m1", "property": "large polarons", "method": {"name": "r²SCAN+rVV10, by Fröhlich's model and Feynman's solution of it, from the band masses, the Born charges and the vibrations at Γ, with the response to a field in r²SCAN", "program": "dft", "known_error": "In our tests on six simple semiconductors and halides, the electrons' coupling lay within 20% of the value that follows from measurements in five (listed by Devreese, arXiv:cond-mat/0004497) and was half of it in CuCl (whose measured phonon we took from memory), and holes, edges of d or f bands and compounds of Pb, Bi or Po weren't tested."}, "notes": ["Spin–orbit coupling is left out. Where an edge is made of the levels of Se, other than s levels, it can change that carrier's mass severalfold, and the other values change with the mass.", "Masses are in electron masses, at the polar phonons' energy from each band edge, and α is the Fröhlich coupling. The model leaves out short-range forces, which can trap a carrier whatever its α.", "The remaining notes are on the crystal's structure and ground state.", "The gap in r²SCAN+rVV10 is typically 20 to 30% too narrow, by our tests."], "caution": "Some of these results are doubtful; see the notes after them.", "structure": {"cell": {"a": 4.13, "c": 6.857}, "sites": [["Cd", "1a", 0, 0, 0], ["Zn", "1b", "1/3", "2/3", 0.492], ["Se", "1a", 0, 0, 0.3836], ["Se", "1b", "1/3", "2/3", 0.8476]], "relaxed_in": "r²SCAN+rVV10", "starting_structure": "a calculated one from the Open Quantum Materials Database"}, "values": {"electron_frohlich_coupling": 0.38, "electron_polaron_binding_meV": 11, "electron_polaron_mass_m_e": 0.12, "hole_frohlich_coupling": 0.975, "hole_polaron_binding_meV": 27, "hole_polaron_mass_m_e": 1.1, "mean_longitudinal_polar_phonon_meV": 28}, "ground_state": {"method": "r²SCAN+rVV10", "program": "dft", "energy_above_hull_meV_per_atom": 29, "magnetic_order": "none"}, "notes_on_the_results": {"notes": ["ε∞ is 6.40 and ε₀ is 9.55, and 1/ε∞ − 1/ε₀, as a mean over directions, is 0.0515. The longitudinal polar modes that screen most lie at about 28 meV.", "Electrons, at Γ: the conductivity mass is 0.11, and α uses ⟨√m⟩² = 0.11. Summed over the polar modes, α is 0.38, and with a mean phonon of 28 meV the length √(ħ/2mω) is 35.2 Å. The polaron is bound by 10.6 meV, and its mass is 0.12.", "Holes, at Γ: the conductivity mass is 0.92, and α uses ⟨√m⟩² = 0.73, over 2 bands. Summed over the polar modes, α is 0.97, and with a mean phonon of 28 meV the length √(ħ/2mω) is 13.7 Å. The polaron is bound by 27.5 meV, and its mass is 1.1. With the band's anisotropy, the coupling is taken to add to the polaron's mass as α = 1.15 would in a round band. By direction and band, the masses run from about 0.12 to 1.7 or more, so one mass stands for them only roughly.", "With so narrow a calculated gap, ε∞ and a light band's mass can be far off, and the polarons' values with them.", "The remaining notes are on the crystal's structure and ground state.", "Another structure of this formula, one built by analogy in space group I-42d, lies 25 meV per atom below the crystal."]}, "run_times": {"this_property": ["r²SCAN+rVV10 finite-difference Γ-point phonons with their ground state (4 atoms, 288 k-points): 17 s on 16 vCPUs (AMD EPYC).", "r²SCAN DFPT permittivity and Born charges with their ground state (4 atoms, 288 k-points, 1,125-point k-mesh for the density and further k-points of its own for the field's response): 1.7 min on 4 vCPUs (AMD EPYC).", "r²SCAN+rVV10 single point with band energies (4 atoms, 144 k-points, bands at 56 k-points): 9 s on 4 vCPUs (AMD EPYC).", "Together these used 12 vCPU-minutes."]}}